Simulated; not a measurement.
{"material": "amorphous Zr₇₈Nb₂₂", "nominal_atomic_percent": {"Nb": 22.0, "Zr": 78.0}, "how_its_cells_were_made": "The learned potential PET-MAD-S 1.6 cooled 6 melts of about 100 atoms (starting temperature 1900 to 2100 K) at 15 to 140 K/ps, with its pressure corrected to DFT's, to 45% of their starting temperature, and then to 300 K in a few ps. VASP, in r²SCAN at one k-point, without spin, then relaxed each glass's atoms and volume at 0 K. So fast a quench leaves more disorder than a real glass has, and the composition may really crystallise or unmix.", "cell": "Number 3 of 5. One cell's values scatter about the glass's.", "atoms_in_the_cell": {"Nb": 22, "Zr": 78}, "structure": {"method": "A learned potential's quench, relaxed in r²SCAN by VASP.", "cubic_cell_side_angstrom": 13.047, "positions_angstrom": {"Nb": [[10.17, 6.15, 8.95], [2.22, 0.08, 10.42], [4.65, 5.56, 1.39], [9.44, 10.43, 4.45], [1.55, 9.45, 6.64], [9.3, 9.13, 8.85], [5.9, 2.49, 6.62], [7.01, 1.61, 8.97], [11.18, 10.29, 2.51], [12.89, 4.61, 1.33], [11.11, 7.89, 10.69], [9.6, 8.3, 6.35], [2.14, 6.77, 1.8], [12.77, 0.54, 9.37], [3.23, 10.29, 11.13], [0.52, 11.59, 7.74], [8.46, 6.25, 10.99], [6.4, 1.84, 11.68], [6.38, 5.11, 5.92], [5.15, 3.51, 4.03], [3.77, 4.55, 7.0], [6.0, 12.81, 1.04]], "Zr": [[5.65, 7.46, 10.48], [8.23, 12.52, 11.63], [0.22, 5.95, 9.38], [11.41, 4.82, 11.75], [9.2, 7.92, 2.95], [5.74, 2.65, 1.56], [2.53, 12.19, 5.18], [5.37, 12.78, 7.26], [12.71, 10.89, 4.89], [10.79, 12.65, 0.68], [10.71, 5.06, 3.06], [7.57, 7.08, 7.91], [10.78, 2.8, 5.42], [6.28, 4.62, 8.97], [8.35, 12.83, 2.93], [3.31, 5.36, 9.86], [5.93, 9.84, 9.15], [0.76, 5.36, 4.22], [3.27, 12.56, 0.01], [1.7, 8.75, 3.83], [10.05, 7.23, 0.22], [6.98, 5.56, 2.92], [10.81, 2.51, 1.71], [5.82, 4.68, 11.95], [8.26, 9.35, 11.34], [0.52, 9.98, 10.24], [1.63, 6.74, 6.63], [1.0, 3.65, 7.24], [11.47, 3.41, 8.92], [3.38, 10.98, 8.28], [12.48, 7.58, 1.95], [10.97, 0.11, 3.94], [5.17, 12.55, 10.52], [8.77, 3.41, 10.59], [0.54, 12.29, 2.24], [10.12, 0.99, 8.46], [0.28, 12.29, 12.13], [3.63, 11.08, 2.4], [11.78, 5.52, 6.6], [5.51, 0.55, 4.2], [8.42, 1.6, 0.57], [10.61, 11.44, 7.02], [8.63, 4.58, 0.48], [4.78, 8.32, 2.37], [7.33, 10.43, 6.4], [6.8, 7.97, 4.88], [0.5, 7.32, 12.1], [0.98, 3.0, 10.48], [2.96, 2.38, 5.31], [10.97, 1.61, 11.6], [8.42, 10.4, 1.09], [3.65, 2.33, 12.38], [5.58, 10.2, 12.77], [8.65, 3.63, 7.35], [2.44, 0.86, 7.84], [9.1, 5.71, 5.22], [4.29, 9.66, 5.42], [11.82, 7.87, 4.76], [4.25, 2.48, 9.42], [6.95, 7.44, 0.38], [4.74, 7.35, 7.36], [10.85, 11.34, 10.16], [8.12, 2.85, 3.95], [3.64, 7.61, 12.47], [3.05, 1.07, 2.54], [2.7, 8.21, 9.32], [2.16, 4.85, 12.6], [12.09, 8.63, 7.9], [0.7, 1.94, 0.44], [8.1, 11.9, 8.73], [12.83, 0.81, 6.29], [1.55, 9.65, 0.66], [6.44, 10.75, 3.43], [8.26, 0.46, 6.02], [2.61, 3.85, 2.43], [0.23, 2.3, 3.57], [3.91, 6.22, 4.39], [11.48, 9.86, 12.77]]}}, "density": {"method": "The volume that VASP's r²SCAN gave after the learned potential's quench.", "known_error": "Against 31 measured amorphous metals it was 3% high on average, and its root-mean-square error in a change was 9%.", "g_per_cm3": 6.85}, "resistivity": {"method": "Calculated by the Kubo–Greenwood formula, in r²SCAN without spin, by our plane-wave PAW DFT code, at 500 eV on a shifted 3×3×3 mesh. The formula's delta function is broadened to a half-width of 0.1 eV at 1/e of its height. The conductivity is averaged over the axes. The structure is VASP's relaxed one, with no thermal motion, so the temperature enters only by the Fermi function. Spin–orbit coupling, localisation beyond the cell, and a real sample's impurities, voids and surfaces are left out.", "known_error": "It narrowly missed our bar on 93 measured amorphous metals with under 40% of Mn, Fe and Co. It was about 10% low on average, and the root-mean-square error of the logarithm was 26% (32% among films), against 53% for one constant. By a split made afterwards, the 71 that are based on transition metals give 21% against 28%, with 83% of clearly different pairs in the right order, where our bar is 85%. All ten that measure over 300 µΩ cm came out at 0.4 to 0.7 of that. Only one of the 93 held nitrogen, and none was a boride or phosphide of an early transition metal.", "at_300_k_microohm_cm": 134.0, "at_other_broadenings_microohm_cm": {"0.05 eV": 135.0, "0.2 eV": 132.0, "0.4 eV": 127.0}, "notes_on_the_results": {"cautions": ["Among the checked alloys that were calculated at 100 to 200 µΩ cm, one constant did as well as this method (22%), so a small difference from another such alloy may not be real."]}}, "density_of_states": {"method": "Our sums over the same levels, in r²SCAN without spin, by our plane-wave PAW DFT code, each broadened by exp(−x²/s²) with s = 0.15 eV, and counting both spins.", "known_error": "It wasn't checked against measurements. A measured Sommerfeld coefficient is larger than the bare one, by the electrons' coupling to vibrations and spins.", "at_the_fermi_level_per_ev_and_atom": 1.1}, "run_times": ["r²SCAN ground state and Kubo–Greenwood sums in our DFT code (100 atoms): 401 s on 16 vCPUs (AMD EPYC)."]}